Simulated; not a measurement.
{"formula": "ScAg4", "space_group": "I4/mmm", "property": "relaxed structure and formation energy", "method": {"name": "r²SCAN", "program": "dft", "known_error": "On alloys and other crystals with few anions or none in our tests, it missed measured formation enthalpies by 0.05 eV per atom and volumes by 1.5% on average. Its competing phases and elements may have used any of our builds. Put on one zero, their energies agreed within 0.13 meV per atom in nine of ten, but about one magnetic run in fifty ended in another state."}, "notes": ["A learned potential took the relaxation's first steps, and DFT finished it. No distortion of lower symmetry was looked for, except any that an order of spins or orbitals brings, so the crystal may be unstable against one.", "The hull is built from a list of measured and predicted phases of these elements, in the same method. Most of those were relaxed by a learned potential and then loosely by DFT, which in a few left the potential's cell as it was.", "In our tests the cohesive energies of 22 transition metals missed by 0.4 eV per atom on average, and a compound carries its elements' errors in proportion.", "The states at the Fermi level are averaged over about 0.1 eV.", "A label such as Ag1 counts that element's sites, in the structure's order.", "The formation energy is relative to hcp Sc (ferromagnetic in r²SCAN, unlike the real metal; the moments lower that metal by about 40 meV per Sc atom) and fcc Ag."], "structure": {"cell": {"a": 3.502, "c": 14.842}, "sites": [["Sc", "2a", 0, 0, 0], ["Ag", "4e", 0, 0, 0.201], ["Ag", "4e", 0, 0, 0.3978]], "relaxed_in": "r²SCAN", "before_relaxation": {"source": "a calculated one from the Alexandria database", "space_group": "Immm", "cell": {"a": 3.452, "b": 3.624, "c": 14.975}, "sites": [["Sc", "2a", 0, 0, 0], ["Ag", "4i", 0, 0, 0.2007], ["Ag", "4i", 0, 0, 0.3991]]}}, "values": {"formation_energy_eV_per_atom": -0.138, "energy_above_hull_meV_per_atom": 48, "cohesive_energy_eV_per_atom": 3.24, "band_gap_eV": 0.0, "states_at_fermi_level_per_eV_per_atom": 0.3, "unenhanced_sommerfeld_coefficient_mJ_per_K2_per_mol_of_atoms": 0.7, "density_g_per_cm3": 8.69, "volume_Å3_per_atom": 18.2, "magnetic_order": "none", "dimensions_of_bonding": 3, "is_polar": false, "nearest_neighbours_Å": {"Ag–Ag": 2.87, "Sc–Ag": 2.9}, "neighbours": {"Sc": "10 Ag (8 at 2.90 and 2 at 2.98 Å) and 4 Sc at 3.50 Å", "Ag1": "9 Ag (4 at 2.87, 4 at 2.88 and 1 at 2.92 Å) and 1 Sc at 2.98 Å", "Ag2": "6 Ag (4 at 2.88, 1 at 2.92 and 1 at 3.03 Å) and 4 Sc at 2.90 Å"}, "lowest_mixture_of_other_formulas": [{"formula": "ScAg2", "space_group": "I4/mmm", "share_of_atoms": 0.6, "formation_energy_eV_per_atom": -0.292, "structure_is_from": "the Materials Project"}, {"formula": "Ag", "share_of_atoms": 0.4}], "energy_above_that_mixture_meV_per_atom": 37}, "measured": ["Measured on ScAg4 (I4/m): volume 17.58 Å³/atom (diffraction)."], "notes_on_the_results": {"notes": ["The crystal's relaxation began in space group Immm with 5 atoms in the primitive cell, and ended within 0.03 Å of the higher symmetry of space group I4/mmm.", "The crystal lies 48 meV per atom above another structure of this formula, a measured one (COD 2105374) in space group I4/m. That structure has a formation energy of −0.187 eV per atom and 17.7 Å³ per atom, and is listed with 5 atoms in its primitive cell. On its own mesh of k-points, that structure's gap is zero in r²SCAN.", "No lower state came from starting with parallel or opposed spins."]}, "run_times": {"relaxation_and_ground_state": ["The learned potential PET-MAD, first guess at the structure, which DFT may not use (5 atoms): 11 s on 4 vCPUs (AMD EPYC).", "r²SCAN single point, 10 runs: from 4 s (5 atoms, 384 k-points, light settings) to 15 s (10 atoms, 196 k-points, spin-polarised, light settings) on 4 vCPUs, summing to 82 s.", "r²SCAN single point, 3 runs (10 atoms, 200 k-points, spin-polarised, light settings): 8 to 12 s each on 16 vCPUs, summing to 30 s.", "r²SCAN relaxation (5 atoms, 432 k-points, 12 steps): 20 s on 4 vCPUs (AMD EPYC).", "r²SCAN relaxation (5 atoms, 1,125 k-points, 7 steps): 11 s on 16 vCPUs (AMD EPYC).", "r²SCAN single point with band energies (5 atoms, 512 k-points, bands at 391 k-points): 22 s on 4 vCPUs (Intel Xeon).", "Together these used 20 vCPU-minutes."]}}